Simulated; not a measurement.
{"formula": "Sr2MgRhO6", "space_group": "I4/m", "property": "band gap", "method": {"name": "HSE06, without phonons or spin–orbit coupling", "program": "dft", "known_error": "In our one test on a magnet of a 4d or 5d metal HSE06's gap was about 2 eV wider than the measured one, and in 44 magnetic insulators of 3d metals it missed by 0.7 eV on average."}, "notes": ["Whether the gap is direct is judged in the zone of the magnetic cell, which is twice as large as the crystal's primitive cell and folds its bands.", "The remaining notes are on the crystal's structure and ground state.", "r²SCAN can choose the wrong magnetic order, or give one to a crystal that really has none."], "caution": "Some of these results are doubtful; see the notes after them.", "values": {"band_gap_eV": 1.01, "gap_type": "direct", "least_direct_gap_eV": 1.01}, "structure": {"cell": {"a": 5.534, "c": 7.923}, "sites": [["Sr", "4d", 0, 0.5, 0.25], ["Mg", "2a", 0, 0, 0], ["Rh", "2b", 0, 0, 0.5], ["O", "4e", 0, 0, 0.2576], ["O", "8h", 0.2241, 0.2914, 0]], "relaxed_in": "r²SCAN", "starting_structure": "a calculated one from the Open Quantum Materials Database"}, "ground_state": {"method": "r²SCAN", "program": "dft", "energy_above_hull_meV_per_atom": 0, "band_gap_eV": 0.29, "magnetic_order": "antiferromagnetic", "kind_of_order_is_decided_in_this_method": false}, "notes_on_the_results": {"notes": ["HSE06 can hold up moments and open a false gap in a compound of a 4d or 5d metal that is really a metal, as many ruthenates and molybdates are.", "The remaining notes are on the crystal's structure and ground state.", "The crystal's relaxation began in space group R-3 with 10 atoms in the primitive cell, and didn't keep that symmetry, though it ended within 0.03 Å of some that it had lacked.", "The magnetic order is undecided, since the states that were compared may fill their orbitals differently.", "The ground state leaves out spin–orbit coupling, which is strong on Rh, and can change or remove the moments, and with them the order and any gap."]}, "run_times": {"this_property": ["HSE06 single point with band energies (20 atoms, 32 k-points, bands at 3 k-points, spin-polarised): 37 s on 16 vCPUs (AMD EPYC)."]}}